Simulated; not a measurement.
{"series": "Mo adatoms on Ag(111), under strain", "what_changes": "the biaxial strain", "about": "These values are gathered from the members' own records, and the series may have further members that aren't given here. A pair of members is compared in the methods that have both. The methods disagree on it if two put it in opposite orders, each by more than any stated margin, and it's otherwise too close to tell if one is within that margin. Signs are counted likewise. A percentage is null where the mean size is within the margin. Agreement between methods doesn't show that they're right.", "quantities": [{"quantity": "barrier for hopping, in the easiest direction, in eV", "methods_and_checks": [{"for": ["3% of biaxial compression", "1.5% of biaxial compression", "1.5% of biaxial tension", "3% of biaxial tension"], "about": "Plane-wave PAW in the DFT code. Sites and paths were searched on a learned potential that was corrected to each member's first method, and were converged in every semilocal one, while any hybrid's values are single points. A barrier for hopping is the highest saddle on the lowest route that was found from the adatom's lowest site to a copy of it, less that site's energy. On flat faces, mostly of metals, r²SCAN+rVV10's barriers have a median error of 26% against 87 measurements, which misses our mark of 20%. No strained, capped, alloyed or partly covered metal was among them."}, {"for": ["no strain"], "about": "Plane-wave PAW in the DFT code. Sites and paths were searched on a learned potential that was corrected to each member's first method, and were converged in every semilocal one, while any hybrid's values are single points. A barrier for hopping is the highest saddle on the lowest route that was found from the adatom's lowest site to a copy of it, less that site's energy. On flat faces, mostly of metals, r²SCAN+rVV10's barriers have a median error of 26% against 87 measurements, which misses our mark of 20%."}], "members": [{"member": "3% of biaxial compression", "r²SCAN+rVV10": 0.023, "PBEsol": 0.025, "RPBE": 0.017}, {"member": "1.5% of biaxial compression", "r²SCAN+rVV10": 0.03, "PBEsol": 0.033, "RPBE": 0.024}, {"member": "no strain", "r²SCAN+rVV10": 0.035, "PBEsol": 0.037, "RPBE": 0.027}, {"member": "1.5% of biaxial tension", "r²SCAN+rVV10": 0.037, "PBEsol": 0.037, "RPBE": 0.028}, {"member": "3% of biaxial tension", "r²SCAN+rVV10": 0.036, "PBEsol": 0.033, "RPBE": 0.025}], "agreement": {"margin": 0.02, "all methods": {"on_each_member's_sign": {"agree": 4, "disagree": 0, "too_close_to_tell": 1}, "on_each_pair's_order": {"agree": 0, "disagree": 0, "too_close_to_tell": 10}}, "PBEsol against r²SCAN+rVV10": {"on_each_member's_sign": {"agree": 5, "disagree": 0}, "on_each_pair's_order": {"agree": 0, "disagree": 0, "too_close_to_tell": 10}, "mean_difference": 0.0008, "mean_absolute_difference_as_percent_of_the_mean_size": 6.2, "mean_absolute_difference_in_changes_between_members_as_percent_of_their_mean_size": null}, "RPBE against r²SCAN+rVV10": {"on_each_member's_sign": {"agree": 4, "disagree": 0, "too_close_to_tell": 1}, "on_each_pair's_order": {"agree": 0, "disagree": 0, "too_close_to_tell": 10}, "mean_difference": -0.008, "mean_absolute_difference_as_percent_of_the_mean_size": 24.8, "mean_absolute_difference_in_changes_between_members_as_percent_of_their_mean_size": null}}}, {"quantity": "adsorption energy, in eV", "methods_and_checks": ["Plane-wave PAW in the DFT code. Sites and paths were searched on a learned potential that was corrected to each member's first method, and were converged in every semilocal one, while any hybrid's values are single points. An adsorption energy is from the clean slab and the free atom, and is negative where the atom binds. Against 26 measured adsorption energies of metal atoms, nearly all on metals, r²SCAN+rVV10's median error is 26% (0.53 eV; always guessing the measured median gives 15%), and it binds too strongly in 21. That misses our mark of 10%."], "members": [{"member": "3% of biaxial compression", "r²SCAN+rVV10": -1.834, "PBEsol": -2.126, "RPBE": -1.338}, {"member": "1.5% of biaxial compression", "r²SCAN+rVV10": -1.891, "PBEsol": -2.219, "RPBE": -1.384}, {"member": "no strain", "r²SCAN+rVV10": -1.944, "PBEsol": -2.243, "RPBE": -1.437}, {"member": "1.5% of biaxial tension", "r²SCAN+rVV10": -1.957, "PBEsol": -2.228, "RPBE": -1.447}, {"member": "3% of biaxial tension", "r²SCAN+rVV10": -1.94, "PBEsol": -2.208, "RPBE": -1.444}], "agreement": {"margin": 0.02, "all methods": {"on_each_member's_sign": {"agree": 5, "disagree": 0}, "on_each_pair's_order": {"agree": 5, "disagree": 0, "too_close_to_tell": 5}}, "PBEsol against r²SCAN+rVV10": {"on_each_member's_sign": {"agree": 5, "disagree": 0}, "on_each_pair's_order": {"agree": 5, "disagree": 0, "too_close_to_tell": 5}, "mean_difference": -0.292, "mean_absolute_difference_as_percent_of_the_mean_size": 15.2, "mean_absolute_difference_in_changes_between_members_as_percent_of_their_mean_size": 49.5}, "RPBE against r²SCAN+rVV10": {"on_each_member's_sign": {"agree": 5, "disagree": 0}, "on_each_pair's_order": {"agree": 7, "disagree": 0, "too_close_to_tell": 3}, "mean_difference": 0.503, "mean_absolute_difference_as_percent_of_the_mean_size": 26.3, "mean_absolute_difference_in_changes_between_members_as_percent_of_their_mean_size": 13.0}}}]}